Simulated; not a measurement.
{"formula": "Li2Ca3N6", "space_group": "Pmma", "property": "optical response and colour of a metal", "method": {"name": "r²SCAN", "program": "dft", "known_error": "In our tests on 21 metals, its reflectance near 633 nm missed the measured one by 4 percentage points in the median, but by 19 to 28 in copper, TiN and AuAl₂, and in an earlier test by 38 in VN."}, "notes": ["The spectrum is that of independent particles, without local fields or spin–orbit coupling. The free electrons' damping isn't calculated, but taken as 0.1 eV. The transitions between bands are smeared by 0.1 eV, and their lifetimes, which would smooth peaks and dips, are left out.", "A reflectance is a flat surface's at normal incidence, and the colour is that of its mirror reflection in daylight. They and ε are means over polarisations. The film is free-standing and has that mean ε, and the sunlight is AM1.5G. The sphere is far smaller than the wavelength, and a value for a range is a mean over photon energy. The dip is the lowest clear local minimum from 390 to 750 nm, and its place is only rough.", "These are the figures of the magnetic order that is given, and can change much with that order. The plasma energy and colour can be far off if the moments are false. Its magnetic order, with its orbitals, has less symmetry than the structure, and so adds to any difference between polarisations. Domains, or warmth, would average that part out.", "The lowest plasmon is taken as the first energy at which ε₁ rises through zero with an ε₂ under 2, or under 5 if that zero is sharp. The strongest peak of energy loss can lie far higher."], "caution": "The crystal's structure or ground state is in some doubt; see the notes after the results.", "structure": {"cell": {"a": 4.778, "b": 14.042, "c": 8.1}, "sites": [["Li", "4g", 0, 0.167, 0], ["Li", "4h", 0, 0.3326, 0.5], ["Ca", "2e", 0.25, 0, 0.1801], ["Ca", "2f", 0.25, 0.5, 0.6811], ["Ca", "4k", 0.25, 0.1615, 0.6615], ["Ca", "4k", 0.25, 0.3407, 0.1583], ["N", "4k", 0.25, 0.0463, 0.8928], ["N", "4k", 0.25, 0.1738, 0.2328], ["N", "4k", 0.25, 0.2188, 0.3726], ["N", "4k", 0.25, 0.2805, 0.8738], ["N", "4k", 0.25, 0.3276, 0.7339], ["N", "4k", 0.25, 0.4539, 0.3926]], "relaxed_in": "r²SCAN", "starting_structure": "a measured one from the Crystallography Open Database"}, "values": {"unscreened_plasma_energy_of_free_electrons_eV": 2.09, "least_unscreened_plasma_energy_over_polarisations_eV": 1.25, "polarisation_of_plasmon_and_onset": "along a", "lowest_plasmon_eV": 3.82, "interband_onset_eV": null, "width_of_clear_window_above_plasmon_eV": 1.55, "reflectance_percent": {"450 nm": 32, "550 nm": 48, "633 nm": 55, "650 nm": 56}, "permittivity_at_633_nm": {"ε1": -5.4, "ε2": 5.8}, "dip_in_reflectance": {"wavelength_nm": 470, "reflectance_percent": 30}, "interband_ε2": {"0.5 eV": 35, "0.75 eV": 16, "1 eV": 15, "1.25 eV": 15, "1.5 eV": 14, "2 eV": 5.2, "3 eV": 0.53, "5 eV": 0.93}, "plasmonic_quality_−ε1/ε2_at_633_nm": 0.93, "colour_CIELAB": {"L*": 75, "a*": 1, "b*": 18, "C*": 18}, "sunlight_absorbed_by_an_opaque_piece_percent": 52, "daylight_through_a_10_nm_film_percent": 69, "width_of_hyperbolic_range_eV": 0.68, "absorption_of_a_small_sphere_in_water_um2_per_um3": {"400 to 700 nm": 53, "700 to 1350 nm": 8.8}, "mean_interband_ε2_from_800_to_2500_nm": 17}, "ground_state": {"method": "r²SCAN", "program": "dft", "energy_above_hull_meV_per_atom": 74, "magnetic_order": "ferrimagnetic", "kind_of_order_is_decided_in_this_method": false}, "notes_on_the_results": {"notes": ["The free electrons' plasma energy is 2.09 eV (3.1 along a, 1.3 along b and 1.3 along c). The plasmon is given for light polarised along a, where the crystal conducts best. With the transitions between bands, the lowest plasmon lies at 3.82 eV, where that polarisation's ε₁ rises through zero and ε₂, with the free electrons' part, is 0.26. By axis, the lowest plasmons are: 3.82 eV along a, 2.46 eV (a zero at 0.68 eV is too damped) along b and 2.47 eV (a zero at 0.20 eV is too damped) along c.", "Up to 8 eV, the mean ε₂ of the transitions between bands has local peaks of 4.1 at 3.4 eV and 4.8 at 6.7 eV. For light polarised along a, the ε₂ of the transitions between bands is already over 1 at 0.3 eV, the lowest energy that is looked at, so no onset is given. But it falls under 1 higher up. Counting only energies below 5 eV, it stays there longest from 2.61 eV, and that stretch ends at 5.37 eV. It stays under 1 from the plasmon up to 5.37 eV, which is a clear window of 1.55 eV.", "At 633 nm, by axis, ε is −11 + 7.0i along a, −2.4 + 5.3i along b and −2.4 + 5.2i along c. Depending on the polarisation, it reflects 76% along a, 45% along b and 44% along c, a contrast of 32 points.", "Between 0.5 and 5 eV, a small sphere of it in water absorbs with its most prominent peak at 2.90 eV, where its cross-section for each volume is 236 μm² per μm³ and ε is −3.5 + 0.43i for the polarisation that absorbs most. The sphere's plasmon needs ε₁ near −3.5 and a small ε₂.", "From 2.58 eV to 3.26 eV the crystal is hyperbolic: ε₁ is negative for one polarisation and positive for another, and in both larger in size than ε₂. The loss matters least at 2.93 eV, where ε is −3.3 + 0.36i along a, 3.7 + 0.42i along b and 3.7 + 0.42i along c. Its lower end is set by the positive ε₁, and just beyond it ε is 0.80 + 0.88i along b. Its upper end is set by the positive ε₁, and just beyond it ε is 5.3 + 5.6i along b.", "The remaining notes are on the crystal's structure and ground state.", "The crystal's structure is within 0.1 Å of space group P6_3/mcm.", "The magnetic order is undecided, since the lowest states are too close to rank with confidence. DFT often gives a metal weak moments that the real one lacks, so this one's may not be real.", "In its magnetic order, a distortion shifts atoms by up to 0.02 Å, which is averaged out in the structure that is given."]}, "run_times": {"this_property": ["r²SCAN single point with independent-particle optics (44 atoms, 162 k-points, 367 bands, k·p interpolation between the k-points, spin-polarised): 10 min on 16 vCPUs (AMD EPYC)."]}}